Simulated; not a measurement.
{"formula": "HgSe", "space_group": "P4_2/mnm", "property": "band gap", "method": {"name": "HSE06, without phonons or spin–orbit coupling, but for the values that name the coupling", "program": "dft", "known_error": "In our tests HSE06 closed several narrow gaps, of up to 0.3 eV, and an optical one of 0.75 eV. A zero can also be false where the real crystal has a lower symmetry."}, "notes": ["The calculation keeps the crystal's symmetry, so it could miss a gap that needs orbitals or charges to order, or atoms to pair."], "caution": "The crystal's structure or ground state is in some doubt; see the notes after the results.", "values": {"band_gap_eV": 0.0, "band_gap_with_spin_orbit_eV": 0.0}, "measured": ["Measured on HgSe (F-43m): band gap 0.0 eV (zero-gap material)."], "structure": {"cell": {"a": 7.472, "c": 4.374}, "sites": [["Hg", "4f", 0.1845, 0.1845, 0], ["Se", "4g", 0.1796, 0.8204, 0]], "relaxed_in": "r²SCAN+rVV10", "starting_structure": "a calculated one from the Alexandria database"}, "ground_state": {"method": "r²SCAN+rVV10", "program": "dft", "energy_above_hull_meV_per_atom": 71, "band_gap_eV": 0.0, "band_gap_with_spin_orbit_eV": 0.0, "magnetic_order": "none"}, "notes_on_the_results": {"notes": ["The bands touch, cross or nearly do, so any gap is under 0.05 eV.", "The band edges aren't followed once the gap has closed, so how far the bands overlap or have crossed is unknown.", "When HSE06 is made self-consistent with spin–orbit coupling, any gap is still under 0.05 eV.", "The remaining notes are on the crystal's structure and ground state.", "The crystal lies 71 meV per atom above another structure of this formula, one from the Materials Project in space group P3_221.", "Another structure of this formula, a measured one (COD 9000047) in space group F-43m, lies 46 meV per atom below the crystal.", "The ground state's bands, in r²SCAN+rVV10, touch or overlap only slightly, and that functional can close a real gap."]}, "run_times": {"this_property": ["HSE06 single point with band energies (8 atoms, 64 k-points, bands at 1 k-point): 35 s on 16 vCPUs (Intel Xeon).", "HSE06+SOC single point with band energies (8 atoms, 64 k-points, bands at 1 k-point): 2.2 min on 32 vCPUs (Intel Xeon).", "Together these used 81 vCPU-minutes."]}}